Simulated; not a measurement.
{"formula": "Tl3AcOs2O9", "space_group": "P-3m1", "property": "Bader charges", "method": {"name": "r²SCAN, with Bader's analysis of the density", "program": "our DFT code", "known_error": "In our tests on over 100 crystals, our DFT code's and VASP's mean charges of an element differed by 0.01 e in the median, and by about 0.3 e at most, in perchlorates, where our DFT code's match a calculation with all the electrons."}, "notes": ["Sites are numbered by element in the order of the structure's list, and are given only where an element's atoms differ by 0.05 e or more.", "A Bader charge is not an oxidation state: in a salt it's usually smaller, and in an alloy it also counts how the atoms share the space.", "Our own script averages the atoms' charges, and gives any maximum of the density on a bond between two like atoms of a non-metal or metalloid to those atoms.", "Electrons between the atoms, as in an electride, count as an atom's unless the density has a maximum there.", "The values leave out spin–orbit coupling.", "The remaining notes are on the crystal's structure and ground state.", "Without a U, r²SCAN can turn an insulating oxide or halide with moments into a metal.", "The magnetic orders were compared without spin–orbit coupling, which is strong on Os, and can change which is lowest.", "r²SCAN can give a metal moments that are too large, or that the real one lacks, and can choose the wrong order."], "caution": "The crystal's structure or ground state is in some doubt; see the notes after the results.", "values": {"mean_charges_e": {"Tl": 0.81, "Ac": 2.29, "Os": 2.5, "O": -1.08}, "charges_of_unlike_sites_e": {"Tl1": 0.87, "Tl2": 0.78}, "mean_basin_volumes_Å3": {"Tl": 23.7, "Ac": 20.8, "Os": 10.1, "O": 12.4}}, "structure": {"cell": {"a": 5.832, "c": 7.589}, "sites": [["Tl", "1a", 0, 0, 0], ["Tl", "2d", "1/3", "2/3", 0.3051], ["Ac", "1b", 0, 0, 0.5], ["Os", "2d", "1/3", "2/3", 0.8545], ["O", "3e", 0.5, 0, 0], ["O", "6i", 0.1826, 0.8174, 0.7155]], "relaxed_in": "r²SCAN", "starting_structure": "a calculated one from the Alexandria database"}, "ground_state": {"method": "r²SCAN", "program": "our DFT code", "energy_above_hull_meV_per_atom": 85, "magnetic_order": "antiferromagnetic"}, "notes_on_the_results": {"notes": ["The remaining notes are on the crystal's structure and ground state.", "In its magnetic order, a distortion shifts atoms by up to 0.01 Å, which is averaged out in the structure that is given."]}, "run_times": {"this_property": ["Our DFT code, r²SCAN single point with Bader charges (30 atoms, 200 k-points, spin-polarised): 86 s on 16 vCPUs (AMD EPYC)."]}}